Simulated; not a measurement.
{"formula": "Nb4Cr2Si5", "space_group": "Ibam", "property": "pair of antisites", "of": {"defect": "Cr and Nb on each other's sites", "charge": 0}, "method": {"name": "r²SCAN supercell, relaxed in a fixed cell", "program": "dft", "known_error": "It wasn't checked against measurement; in our tests larger cells changed it by up to 0.52 eV, and may change it by more where the two atoms aren't neighbours or leave their sites."}, "notes": ["Two nearby atoms of unlike elements, from among Cr, Nb and Si, were exchanged in an antiferromagnetic supercell of 88 atoms that repeats every 9.3 Å, and all atoms were relaxed in the fixed cell.", "An element's sites are numbered in the order in which the structure lists them.", "The remaining notes are on the crystal's structure and ground state.", "r²SCAN puts the magnetic metals Cr, Fe and Co too low in energy beside many of their compounds, so one that has been made can seem unstable, most of all where that element is among its competing phases.", "r²SCAN can give a metal moments that are too large, or that the real one lacks, and can choose the wrong order."], "values": {"energy_to_exchange_two_nearby_atoms_eV": 0.38}, "structure": {"cell": {"a": 7.912, "b": 16.273, "c": 4.953}, "sites": [["Nb", "8j", 0.1152, 0.1423, 0], ["Nb", "8j", 0.2446, 0.4357, 0], ["Cr", "8g", 0, 0.3065, 0.25], ["Si", "4a", 0, 0, 0.25], ["Si", "8j", 0.0808, 0.5678, 0], ["Si", "8j", 0.2075, 0.7817, 0]], "relaxed_in": "r²SCAN", "starting_structure": "a calculated one from the Materials Project"}, "ground_state": {"method": "r²SCAN", "program": "dft", "energy_above_hull_meV_per_atom": 21, "magnetic_order": "antiferromagnetic"}, "notes_on_the_results": {"notes": ["The cheapest pair is Cr–Nb2 (3.11 Å), whose exchange takes 0.38 eV.", "The mean distance to the atoms that were nearest to each site goes from 2.53 to 2.59 Å with Nb on Cr's site (2 Cr and 6 Si, which end at 2.53 to 2.70 Å) and from 2.63 to 2.59 Å with Cr on Nb2's site (7 Si, which end at 2.43 to 2.94 Å). Those atoms are each site's nearest before the swap, and needn't be so afterwards.", "The exchanged atoms' moments: Cr +2.2 μB, against −2.0 on its own site. Each is counted in a sphere whose size follows the atom's shortest bond, so part of a change can come from that. It has a net moment of 3.77 μB.", "A learned potential (PET-OMat) gave DFT its first guesses, and found no other low minimum by pushing the atoms around this pair, leaving aside any in which it goes back. Also relaxed: Cr–Nb1 (3.08 Å), 0.53 eV higher; Cr–Nb1 (3.39 Å), 0.62 eV higher. That comparison is only on the relaxation's coarser k-points. Further pairs were relaxed only with that potential, which puts Cr–Si3 (2.51 Å), Cr–Si3 (2.66 Å), Cr–Si2 (2.47 Å) and 14 more higher, though it can misrank them."]}, "run_times": {"this_property": ["The learned potential PET-OMat, relaxations of a supercell with an antisite pair (88 atoms, 20 defect positions): 62 s on 16 vCPUs (Intel Xeon).", "r²SCAN relaxation in a fixed cell, 5 runs (88 atoms, 18 k-points, spin-polarised): from 2.5 min (4 steps) to 9.1 min (5 steps) on 16 vCPUs, summing to 29 min.", "r²SCAN single point, 12 runs (spin-polarised): from 34 s (44 atoms, 36 k-points) to 15 min (88 atoms, 108 k-points) on 16 vCPUs, summing to 42 min.", "Together these used 19 vCPU-hours.", "Its runs, timed or not, include those on the perfect crystal."]}}